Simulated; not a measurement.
{"formula": "Li4GdOsO6", "space_group": "C2", "property": "relaxed structure and formation energy", "method": {"name": "r²SCAN", "program": "dft", "known_error": "On oxides and halides in our tests, it missed measured formation enthalpies by 0.07 eV per atom and volumes by 1% on average. Its competing phases and elements may have used any of our builds. Put on one zero, their energies agreed within 0.13 meV per atom in nine of ten, but about one magnetic run in fifty ended in another state."}, "notes": ["The values with spin–orbit coupling rest on a further run, with no atom moved and the spins started along c. All the others leave it out.", "The hull is built from a list of measured and predicted phases of these elements, in the same method. Most of those were relaxed by a learned potential and then loosely by DFT, which in a few left the potential's cell as it was.", "In our tests the cohesive energies of 22 transition metals missed by 0.4 eV per atom on average, and a compound carries its elements' errors in proportion.", "A label such as Li1 counts that element's sites, in the structure's order.", "The formation energy is relative to bcc Li, ferromagnetic hcp Gd, hcp Os and O₂ molecules.", "Our list of phases has no other structure of this formula, so none was compared.", "Its gap is called direct or indirect in the zone of the magnetic cell, which is twice as large as the crystal's primitive cell and folds its bands.", "With spin–orbit coupling a gap in r²SCAN is usually too narrow, so it needn't be nearer the real one than the gap without.", "The magnetic orders were compared without spin–orbit coupling, which is strong on Os, and can change which is lowest.", "r²SCAN can choose the wrong magnetic order, or give one to a crystal that really has none."], "caution": "Some of these results are doubtful; see the notes after them.", "values": {"formation_energy_eV_per_atom": -2.188, "energy_above_hull_meV_per_atom": 40, "cohesive_energy_eV_per_atom": 5.15, "band_gap_eV": 1.56, "gap_is_direct": true, "least_direct_gap_eV": 1.56, "density_g_per_cm3": 6.19, "volume_Å3_per_atom": 10.53, "magnetic_order": "antiferromagnetic", "kind_of_order_is_decided_in_this_method": true, "net_moment_μB_per_formula_unit": 0.0, "formation_energy_with_spin_orbit_eV_per_atom": -2.189, "band_gap_with_spin_orbit_eV": 1.37, "dimensions_of_bonding": 3, "is_polar": true, "nearest_neighbours_Å": {"Li–O": 1.98, "Os–O": 1.98, "Gd–O": 2.26}, "neighbours": {"Li1 and Li2": "6 O (4 at 1.98 to 2.09 and 2 at 2.66 to 2.76 Å) and 1 Li at 2.60 Å [LiO₆ octahedron, uneven bonds, angles 79 to 104°]", "Li3": "6 O (2 at 2.01, 2 at 2.25 and 2 at 2.47 Å, the nearest two 115° apart) [LiO₆ octahedron, uneven bonds, angles 77 to 115°]", "Li4": "6 O (2 at 2.17, 2 at 2.19 and 2 at 2.28 Å) [LiO₆ octahedron, angles 74 to 97°]", "Gd": "6 O (2 at 2.26, 2 at 2.27 and 2 at 2.30 Å) [GdO₆ octahedron, angles 78 to 98°]", "Os": "6 O (2 at 1.98, 2 at 1.99 and 2 at 2.00 Å) [OsO₆ octahedron]", "O1": "1 Os at 1.98 Å, 4 Li (1 at 1.99 and 3 at 2.28 to 2.76 Å) and 1 Gd at 2.26 Å", "O2": "4 Li at 1.98 to 2.25 Å, 1 Os at 1.99 Å and 1 Gd at 2.30 Å", "O3": "1 Os at 2.00 Å, 4 Li (3 at 2.01 to 2.17 and 1 at 2.66 Å) and 1 Gd at 2.27 Å"}, "shortest_distances_of_other_pairs_Å": {"Li–Os": 2.87, "Li–Gd": 3.11, "Gd–Os": 3.13}, "lowest_mixture_of_other_formulas": [{"formula": "Li3OsO4", "space_group": "P-1", "share_of_atoms": 0.667, "formation_energy_eV_per_atom": -1.806, "structure_is_from": "our own calculations"}, {"formula": "LiGdO2", "space_group": "Pnma", "share_of_atoms": 0.333, "formation_energy_eV_per_atom": -3.07, "structure_is_from": "the Materials Project"}], "energy_above_that_mixture_meV_per_atom": 40}, "structure": {"cell": {"a": 5.332, "b": 9.603, "c": 5.162, "beta": 106.98}, "sites": [["Li", "2a", 0, 0, 0], ["Li", "2a", 0, 0.2711, 0], ["Li", "2a", 0, 0.6744, 0], ["Li", "2b", 0, 0.8041, 0.5], ["Gd", "2b", 0, 0.4706, 0.5], ["Os", "2b", 0, 0.1406, 0.5], ["O", "4c", 0.2062, -0.0065, 0.7357], ["O", "4c", 0.2355, 0.145, 0.2647], ["O", "4c", 0.2229, 0.2864, 0.7349]], "relaxed_in": "r²SCAN", "before_relaxation": {"source": "a calculated one from the Open Quantum Materials Database", "space_group": "C2", "cell": {"a": 5.348, "b": 9.346, "c": 5.216, "beta": 109.16}, "sites": [["Li", "2a", 0, 0, 0], ["Li", "2a", 0, 0.3051, 0], ["Li", "2a", 0, 0.6836, 0], ["Li", "2b", 0, 0.8307, 0.5], ["Gd", "2b", 0, 0.4965, 0.5], ["Os", "2b", 0, 0.1646, 0.5], ["O", "4c", 0.2187, 0.0133, 0.7422], ["O", "4c", 0.2294, 0.1703, 0.2657], ["O", "4c", 0.2357, 0.3135, 0.7433]]}}, "notes_on_the_results": {"notes": ["DFT reaches this structure both by itself and after a learned potential has taken the relaxation's first steps. No distortion of lower symmetry was looked for, except any that an order of spins or orbitals brings, so the crystal may be unstable against one.", "Through their 6 O, Li1 to Li3 each share edges with 8 Li, 2 Gd and 2 Os, and corners with 2 Li (Li–O–Li 170 to 173°), 2 Gd and 2 Os. Through its 6 O, Li4 shares edges with 6 Li, 3 Gd and 3 Os, and corners with 6 Li (Li–O–Li 170 to 173°). Through its 6 O, Gd shares edges with 9 Li and 3 Os, and corners with 6 Li. Through its 6 O, Os shares edges with 9 Li and 3 Gd, and corners with 6 Li.", "Without a U, the gap in r²SCAN of a compound with moments on an open d shell can be several times too narrow."]}, "run_times": {"relaxation_and_ground_state": ["The learned potential PET-OMat, first guess at the structure, which DFT may not use (12 atoms): 12 s on 4 vCPUs (AMD EPYC).", "r²SCAN single point, 11 runs (spin-polarised): from 14 s (12 atoms, 40 k-points, light settings) to 27 s (24 atoms, 20 k-points, light settings) on 4 vCPUs (Intel Xeon), summing to 3.8 min.", "r²SCAN single point, 6 runs (spin-polarised): from 7 s (24 atoms, 24 k-points, light settings) to 24 s (24 atoms, 144 k-points) on 16 vCPUs (Intel Xeon), summing to 87 s.", "r²SCAN relaxation, 4 runs (spin-polarised, 6 steps): from 16 s (12 atoms, 80 k-points) to 47 s (24 atoms, 40 k-points) on 16 vCPUs (Intel Xeon), summing to 1.7 min.", "r²SCAN single point with band energies, 4 runs (24 atoms, spin-polarised): from 10 s (24 k-points, bands at 9 k-points) to 59 s (144 k-points, bands at 109 k-points) on 16 vCPUs (Intel Xeon), summing to 2.5 min.", "r²SCAN+SOC single point with band energies, 2 runs (24 atoms, 24 k-points): 21 s (bands at 9 k-points) and 45 s (with a search for the band edges over many further k-points) on 16 vCPUs (Intel Xeon).", "Together these used 2.1 vCPU-hours."]}}